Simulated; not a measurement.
{"film": "amorphous In–Ga oxide (In:Ga = 1:5)", "defect": "one added H", "method": "Plane-wave PAW DFT in VASP 6.6.1, with the potentials In_d, Ga_d_GW, Zn, O and H, at 450 eV, in a periodic amorphous cell of about 72 metal atoms, made self-consistent at the one k-point (¼, ¼, ¼). Each run begins with a rough one in PBEsol, which in a charged cell gives a BRMIX warning, as it starts from neutral atoms. Every run is a single point at a structure that r²SCAN relaxed in our DFT code, in a cell that a learned potential had quenched. A defect's structure is a minimum from a search about one site. It needn't be the lowest there, nor its charge the stable one. The cell has one defect for about 100 O, and a uniform background cancels any charge. Its O are matched to the perfect film's by the least movement, which also names any vacant site, and a distance from the defect is from the nearest of that site and its H. r²SCAN and LAK are meta-GGAs, and HSE06 is a screened hybrid. A quadrupole coupling, as NMR sees it, is C_Q = eQV_zz/h, where V_zz is the largest principal value in size of the electric field gradient at the nucleus, with the atoms at rest and no spin. η is that tensor's asymmetry, from 0 to 1, and near 1 the sign of C_Q means little. Q is 2.85783 for ²H, −25.58 for ¹⁷O, 772 for ¹¹⁵In, 107 for ⁷¹Ga and 122 for ⁶⁷Zn, in mb (Pyykkö, Mol. Phys. 116, 1328, 2018), the last good to 8%. The cores are frozen, so their polarisation is left out. The atoms described are any H, any hydroxyl's O, the nearest metal to any H on metal and, where electrons are trapped, the nearby metal or pair of metals whose spheres gain most s electrons in r²SCAN. Beside an H, those must also match the metals that hold the electrons in our DFT code. If that leaves no O or no metal, the most changed one is added, which is that within 4 Å whose 1s level the defect moves most, up or down. In, Ga and Zn count as bonded to O within 2.65, 2.35 and 2.5 Å, and to H within 2.45, 2.2 and 2.25, and H to O within 1.3.", "film's_making": "The film is modelled by 8 cubic, periodic and stoichiometric cells of 180 atoms, with no surface and no hydrogen of their own. A learned potential cooled each from a melt, at 10 K/ps from 1,900 to 700 K, at no pressure. r²SCAN relaxed the cells to zero pressure, though a cube keeps a shear stress of about 1 GPa, and aged them: it put a vacancy (neutral, and +2) or a proton at each O, or a hydride beside each metal atom, relaxed, undid that and relaxed again, and kept any form that was over 0.04 eV lower with no O–O or metal–metal bond. A wider search can still find lower ones. A sputtered or ALD film isn't made so, and its structure may differ.", "known_errors": "Against PySCF's r²SCAN with all electrons in 11 small molecules, the gradients at In, Ga and Zn were on average 10 to 12% too small with the usual potentials, and 2 to 4% with semicore ones, which free the next s and p shells. With either they were about 4% too small at O, and 3% too large at H. In four cells of amorphous InGaZnO₄, semicore potentials raised In's by 10%, Ga's by 9% and Zn's by 4%. No value here is corrected for that. In five defects' cells with the usual potentials, a cutoff of 600 eV or four k-points moved an element's in r²SCAN by under 1% on average. No larger cell was tried, and no second code has repeated a film.", "lab_check": "Against seven measured couplings of Zn, Ga and O in crystalline oxides and hydroxides, r²SCAN's median miss was 20%, which misses our bar of 15%, LAK's 20% and HSE06's 18%. r²SCAN's were 20 to 26% too small at three Ga, 43% at the one Zn, and up to 17% too large at three O. With semicore potentials, which we tried afterwards, its median miss was 18%. We found none at In or H, or in a film.", "series": "Quadrupole couplings: added H atoms in amorphous In–Ga oxide (In:Ga = 1:5)", "cell": {"name": "cell 2, site 84", "atoms_with_no_defect": "In12 Ga60 O108", "side_Å": 12.98, "film's_density_g/cm³": 5.5}, "charge": "−1", "hydrogen_is": "a hydroxyl", "atoms_within_4_Å_of_the_defect_or_described_below,_by_their_numbers_in_this_cell,_xyz_in_Å": "H 180: 0.00 0.00 0.00; O 84: -0.20 -0.47 0.83; O 122: 0.41 0.24 -1.95; Ga 24: 1.46 -1.36 1.45; In 0: -1.37 1.67 -1.26; Ga 58: 0.76 -1.58 -1.81; O 153: 0.30 2.57 -0.62; O 178: 1.92 -1.94 -0.39; Ga 22: -1.16 -2.46 0.48; In 6: -0.91 0.77 2.59; O 173: -2.29 1.31 1.13; O 158: -0.78 -2.48 -1.35; O 135: 2.42 0.22 1.68; In 1: 2.15 2.06 0.44; O 149: -2.71 0.14 -1.40; O 83: 0.28 -2.77 1.74; O 106: 0.86 2.29 2.28; O 156: -2.78 -1.73 0.71; Ga 29: 1.88 1.14 -2.66; O 73: 0.68 -0.32 3.55; O 112: 3.31 0.37 -1.73; In 10: -3.98 -0.01 0.30", "about_this_form": ["Its H is bonded as at charge +1, and metals nearby trap the two further electrons. Except in Ga-rich films with no In, such forms nearly always lie over their site's form at +1 in HSE06, even with the Fermi level at the conduction edge."], "nuclei": [{"nucleus": "²H of atom 180", "is": "a hydroxyl's H", "neighbours_(and_how_many_O_each_metal_has)": "nearest O at 0.973 and 2.01 Å; its O has Ga at 1.98 Å (5 O), Ga at 2.24 Å (5 O), In at 2.27 Å (6 O)", "C_Q_MHz": {"r²SCAN": 0.267, "LAK": 0.267, "HSE06": 0.268}, "η": {"r²SCAN": 0.04, "LAK": 0.04, "HSE06": 0.04}}, {"nucleus": "¹⁷O of atom 84", "is": "a hydroxyl's O", "neighbours_(and_how_many_O_each_metal_has)": "Ga at 1.98 Å (5 O), Ga at 2.24 Å (5 O), In at 2.27 Å (6 O); H at 0.973 Å", "from_the_defect_Å": 0.97, "in_the_perfect_film": "Ga at 1.97 Å (6 O), In at 2.15 Å (6 O), In at 2.17 Å (6 O), Ga at 2.22 Å (5 O)", "moved_from_there_Å": 0.19, "in_the_perfect_film_in_r²SCAN": {"C_Q_MHz": 1.77, "η": 0.78}, "C_Q_MHz": {"r²SCAN": -6.44, "LAK": -6.75, "HSE06": -6.44}, "η": {"r²SCAN": 0.21, "LAK": 0.18, "HSE06": 0.23}}, {"nucleus": "¹¹⁵In of atom 1", "is": "a metal with a share of the trapped electrons", "neighbours": "O at 2.19, 2.24, 2.25 and 2.55 Å; nearest metal Ga at 2.64 Å", "from_the_defect_Å": 3.01, "in_the_perfect_film": "O at 2.09, 2.10, 2.11, 2.17, 2.25 and 2.39 Å; nearest metal Ga at 2.92 Å", "moved_from_there_Å": 1.27, "s_electrons_gained_in_r²SCAN": 0.28, "in_the_perfect_film_in_r²SCAN": {"C_Q_MHz": 242, "η": 0.52}, "C_Q_MHz": {"r²SCAN": 368, "LAK": -372, "HSE06": 383}, "η": {"r²SCAN": 0.94, "LAK": 0.99, "HSE06": 0.97}}], "other_atoms_within_4_Å": {"columns": "the atom (and its neighbours), its distance from the defect in Å, C_Q in MHz in the perfect film in r²SCAN, the same here in r²SCAN, LAK and HSE06, and η here in r²SCAN", "rows": ["O 122 (InGa2, was In2Ga2) 2.01 3.39 5.09 4.76 5.30 0.36", "Ga 24 (5 O, was 6 O) 2.47 27.2 -25.9 -26.3 -26.9 0.90", "In 0 (6 O) 2.50 -429 -405 -403 -428 0.18", "Ga 58 (4 O) 2.52 -6.0 3.8 3.8 4.1 0.88", "O 153 (In2Ga) 2.66 5.41 6.16 5.81 6.35 0.35", "O 178 (Ga3) 2.76 -4.98 5.60 5.25 5.79 0.61", "Ga 22 (5 O) 2.76 25.6 21.9 22.3 22.6 0.76", "In 6 (6 O) 2.85 156 -205 -205 -217 0.56", "O 173 (In3Ga) 2.87 2.50 2.92 2.67 3.09 0.68", "O 158 (InGa2) 2.93 5.71 5.57 5.26 5.78 0.54", "O 135 (InGa3) 2.96 1.59 -2.20 -2.14 -2.30 0.75", "O 149 (In2Ga) 3.06 5.88 5.86 5.44 6.09 0.70", "O 83 (Ga3) 3.28 5.12 4.91 4.60 5.09 0.54", "O 106 (In2Ga2) 3.34 -4.09 -4.39 -4.23 -4.54 0.09", "O 156 (In2Ga) 3.36 5.04 4.99 4.53 5.27 0.76", "Ga 29 (4 O) 3.45 18.6 15.3 15.5 15.9 0.70", "O 73 (InGa2, was InGa3) 3.63 -3.14 -4.05 -3.88 -4.20 0.55", "O 112 (Ga3, was InGa2) 3.76 5.43 5.47 5.09 5.61 0.02", "In 10 (6 O) 3.99 98 114 113 119 0.81"]}, "run_times": ["r²SCAN ground state, with core levels and field gradients, in VASP, 2 runs (180 to 181 atoms): 622 to 677 s each on 16 vCPUs (Intel Xeon).", "LAK ground state, with core levels and field gradients, in VASP (181 atoms): 1,120 s on 16 vCPUs (AMD EPYC).", "HSE06 ground state, with core levels and field gradients, in VASP (181 atoms): 4,517 s on 16 vCPUs (AMD EPYC)."]}